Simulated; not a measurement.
{"formula": "Nb2Ir2GaSb", "space_group": "I-42d", "property": "doping limits", "method": {"name": "r²SCAN supercells of the charged native defects, at one k-point, corrected for their size, and set against HSE06's band edges", "program": "VASP 6.6.1, with our DFT code for the band edges and the permittivity, and pydefect 0.10.1 for the correction", "known_error": "Where two crystals' limits differed by 0.75 eV or more, the one with the lower value had reached the higher measured carrier density in 26 of 26 p-type pairs, mostly against three oxides, and 36 of 47 n-type ones, and in wide gaps the limits can be too hopeful by 0.7 eV or more."}, "notes": ["A limit is the Fermi level at which the first of these native defects costs nothing, and says nothing of whether a dopant dissolves or is shallow.", "The remaining notes are on the crystal's structure and ground state.", "In an intermetallic compound, boride, carbide or silicide of a transition metal, the gap in r²SCAN can be too wide as well as too narrow."], "structure": {"cell": {"a": 6.107, "c": 12.198}, "sites": [["Nb", "8c", 0, 0, 0.2445], ["Ir", "8d", 0.2458, 0.25, 0.125], ["Ga", "4a", 0, 0, 0], ["Sb", "4b", 0, 0, 0.5]], "relaxed_in": "r²SCAN", "starting_structure": "a calculated one from the Open Quantum Materials Database"}, "values": {"host_band_gap_eV": 0.97, "p_type_limit_above_valence_band_eV": 0.34, "n_type_limit_below_conduction_band_eV": -0.13, "growth_for_these_limits": "the best for each doping"}, "ground_state": {"method": "r²SCAN", "program": "our DFT code", "energy_above_hull_meV_per_atom": 0, "magnetic_order": "none"}, "notes_on_the_results": {"notes": ["The limits are from vacancies of Nb, Ir, Ga and Sb; interstitial Nb, Ir, Ga and Sb; the antisites Nb on Ir, Nb on Ga, Nb on Sb, Ir on Nb, Ir on Ga, Ir on Sb, Ga on Nb, Ga on Ir, Ga on Sb, Sb on Nb, Sb on Ir and Sb on Ga. Net charges are in brackets, with any spin. The elements' usual charges are no guide here, so each is taken with its electrons paired at growing charges of both signs, up to one that is too great for it, and beyond 4 only as far as its ions' full charges lead. Unpaired electrons are tried where one of those states has a level for them. A listed state needn't be the defect's stable one anywhere in the gap, and at a high charge may include carriers that the host traps beside it. A defect that rebuilds its bonds in a way that wasn't calculated may cost less, which would make a limit too hopeful. The supercell has 60 atoms, and its images lie 11.4 Å apart. There, at one mean-value k-point, away from Γ, VASP relaxed 227 defect structures with PBEsol, and then, with r²SCAN, each defect's best at each charge that it held. A relaxation stops, often at its first step in the second functional, once it is predicted to gain under 4 meV more in the first or 8 meV in the second, and that gain is counted. One that runs out of steps may have up to 50 meV left. The size correction (after Kumagai and Oba) uses a static permittivity of 28, from our DFT code's perturbation theory with r²SCAN. That functional gives this crystal a direct gap of only 0.55 eV, so the permittivity is a rough one, from a coarse k-mesh that avoids the points of high symmetry.", "Aligned by the mean electrostatic potential, HSE06's valence-band top lies 0.26 eV below r²SCAN's, and its conduction-band bottom 0.17 eV above r²SCAN's, whose gap is 0.54 eV with the supercell's settings. These values leave out spin–orbit coupling, which narrows the ground state's gap by 0.02 eV. The chemical potentials are bounded by the crystal's competing phases, calculated in our DFT code with r²SCAN at 0 K. Any lower form of its own formula is ignored.", "p-type limit: 0.34 eV, counted from the valence-band top into the gap. With the Fermi level there, Sb on Ga (2+) costs nothing. This is in the growth that favours p-type doping most, with chemical potentials, counted from the elements at 0 K, of −0.33 eV for Nb, −0.95 eV for Ir, −0.62 eV for Ga and −0.92 eV for Sb, in equilibrium with solid Nb₃Ir from the Materials Project, solid NbIrGa from OQMD and solid Nb₃Ga₂ from the Materials Project. The limit depends on how stable solid NbIrGa really is, for which only a predicted structure was used.", "In that growth, with the Fermi level at the valence-band top, the formation energies, in the order in which the donors would pin it, are −0.67 eV for Sb on Ga (2+), 0.83 eV for interstitial Nb (4+, spin 1/2), 0.67 eV for interstitial Nb (3+, spin 1), 0.79 eV for interstitial Ga (3+), 0.91 eV for interstitial Ir (3+), 1.64 eV for interstitial Nb (5+), 0.89 eV for Nb on Ga (2+), 1.89 eV for Ga on Ir (4+), 1.04 eV for interstitial Nb (2+, spin 3/2), 2.14 eV for Ga on Ir (3+, spin 1/2), 3.52 eV for Sb on Ir (4+), 3.59 eV for Ga on Nb (4+), 3.62 eV for interstitial Sb (4+, spin 1/2), 1.82 eV for Nb on Sb (2+, spin 1), 2.79 eV for Ir on Nb (3+, spin 1/2), 3.22 eV for Ga on Nb (3+, spin 1/2), 3.45 eV for interstitial Sb (3+), 2.38 eV for Ir on Nb (2+), 3.61 eV for the Ga vacancy (3+), 3.83 eV for Sb on Ir (3+, spin 1/2), 2.59 eV for Ga on Ir (2+), 5.23 eV for Ir on Nb (4+), 2.66 eV for Sb on Nb (2+), 2.96 eV for Ga on Nb (2+), 3.00 eV for Ir on Ga (2+), 3.04 eV for Nb on Ir (2+), 3.30 eV for the Ga vacancy (2+, spin 1/2), 1.75 eV for Nb on Sb (+, spin 1/2), 3.90 eV for Ir on Sb (2+), 2.19 eV for interstitial Nb (+, spin 1), 4.63 eV for Sb on Ir (2+), 2.34 eV for the Ir vacancy (+), 2.42 eV for Sb on Nb (+, spin 1/2), 2.67 eV for interstitial Ga (+), 2.79 eV for Ir on Nb (+, spin 1/2), 2.79 eV for Ga on Nb (+, spin 1/2), 3.32 eV for Ir on Ga (+, spin 1/2), 3.42 eV for the Sb vacancy (+), 3.49 eV for the Nb vacancy (+), 3.68 eV for the Ga vacancy (+) and 3.72 eV for Ir on Sb (+, spin 1/2). Where a defect costs more at a greater charge, by these energies it never takes that charge with the Fermi level in the gap. Sb on Ga (2+) has 4 Ir at 2.65 Å and 6 Nb at 3.04 to 3.12 Å, where Ga had 4 Ir at 2.63 Å and 6 Nb at 2.98 to 3.05 Å.", "n-type limit: −0.13 eV, counted from the conduction-band bottom into the gap, and so inside the band. Only with the Fermi level there would Ga on Sb (2−) cost nothing. By HSE06's edges that is too near the edge to tell whether n-type doping is hindered. This is in the growth that favours n-type doping most, with chemical potentials, counted from the elements at 0 K, of −0.32 eV for Nb, −0.98 eV for Ir, −1.00 eV for Ga and −0.49 eV for Sb, in equilibrium with solid Nb₃Ir from the Materials Project, solid Nb₄Ir₅Sb₅ from OQMD and solid Nb₃Sb from the Materials Project. The limit depends on how stable solid Nb₄Ir₅Sb₅ really is, for which only a predicted structure was used.", "In that growth, with the Fermi level at the conduction-band bottom, the formation energies, in the order in which the acceptors would pin it, are 0.27 eV for Ga on Sb (2−), 3.17 eV for the Nb vacancy (5−), 3.15 eV for the Nb vacancy (4−, spin 1/2), 1.64 eV for Ga on Nb (2−), 3.50 eV for Ir on Ga (4−), 3.74 eV for Ir on Sb (4−, spin 1), 3.01 eV for Nb on Sb (3−, spin 1/2), 3.14 eV for Ir on Ga (3−, spin 1/2), 4.33 eV for Nb on Ir (4−), 3.27 eV for the Nb vacancy (3−, spin 1), 3.45 eV for Ir on Sb (3−, spin 3/2), 5.14 eV for the Sb vacancy (4−, spin 1/2), 5.21 eV for Ir on Nb (4−), 2.63 eV for Nb on Sb (2−), 4.00 eV for Nb on Ir (3−, spin 1/2), 4.10 eV for the Ga vacancy (3−), 2.88 eV for Nb on Ga (2−), 2.96 eV for Ir on Ga (2−, spin 1), 4.54 eV for the Sb vacancy (3−, spin 1), 4.77 eV for Ir on Nb (3−, spin 1/2), 3.44 eV for the Nb vacancy (2−, spin 3/2), 3.52 eV for Ir on Sb (2−, spin 1), 3.82 eV for Nb on Ir (2−, spin 1), 3.94 eV for the Ga vacancy (2−, spin 1/2), 2.11 eV for Ga on Nb (−, spin 1/2), 4.30 eV for Sb on Nb (2−), 4.31 eV for the Sb vacancy (2−, spin 1/2), 4.68 eV for Ir on Nb (2−, spin 1), 2.37 eV for Nb on Sb (−, spin 1/2), 2.99 eV for Ir on Ga (−, spin 3/2), 3.55 eV for the Ga vacancy (−, spin 1), 3.75 eV for the Nb vacancy (−, spin 1), 3.78 eV for Ir on Sb (−, spin 1/2), 4.04 eV for the Sb vacancy (−), 4.06 eV for Nb on Ir (−, spin 1/2), 4.62 eV for Ir on Nb (−, spin 1/2) and 8.22 eV for interstitial Sb (−). Where a defect costs more at a greater charge, by these energies it never takes that charge with the Fermi level in the gap. Ga on Sb (2−) has 4 Ir at 2.63 Å and 6 Nb at 2.99 to 3.06 Å, where Sb had 4 Ir at 2.66 Å and 6 Nb at 3.05 to 3.12 Å.", "The Nb vacancy (3+), the Nb vacancy (2+), the Ir vacancy (3+), the Ir vacancy (2+), the Sb vacancy (3+), the Sb vacancy (2+), Nb on Ir (4+), Nb on Ir (3+), Nb on Ga (4+), Nb on Ga (3+), Nb on Sb (4+), Nb on Sb (3+), Ir on Ga (4+), Ir on Ga (3+), Ir on Sb (4+), Ir on Sb (3+), Ga on Sb (2+), Ga on Sb (+), Sb on Nb (4+), Sb on Nb (3+), Sb on Ga (4+) and Sb on Ga (3+) are left out, since each doesn't hold that charge here, and takes electrons from the valence band or from distant atoms. Interstitial Ir (+), interstitial Ga (2+), interstitial Sb (+), the Ir vacancy (−), interstitial Nb (−), interstitial Ir (−), interstitial Ga (−), interstitial Sb (3−), interstitial Sb (2−), Nb on Ga (4−), Nb on Ga (−), Nb on Ga (3−), Nb on Sb (4−), Ga on Nb (4−), Ga on Nb (3−), Ga on Ir (2−), Ga on Ir (−), Ga on Sb (4−), Ga on Sb (3−), Sb on Nb (4−), Sb on Nb (−), Sb on Nb (3−), Sb on Ir (2−), Sb on Ir (−), Sb on Ga (2−) and Sb on Ga (−) are left out, since each doesn't hold that charge here, and gives electrons to the conduction band or to distant atoms. Whether a defect holds a charge was tested only in PBEsol or r²SCAN, so a state that is left out might be held with the Fermi level between r²SCAN's band edge and HSE06's. The n-type limit lies beyond r²SCAN's own band edge, so such a state could pin the Fermi level sooner. A hole or an electron in a wide orbital that is made of a band's own states is taken to move with that band's edge from r²SCAN to HSE06. The formation energies above include that change, which is 0.52 eV for the Ga vacancy (3+), 0.34 eV for interstitial Nb (+, spin 1), 1.05 eV for interstitial Nb (5+), 0.26 eV for interstitial Nb (4+, spin 1/2), 0.34 eV for interstitial Ga (+), 0.26 eV for interstitial Sb (4+, spin 1/2), 0.52 eV for Nb on Sb (2+, spin 1), 0.26 eV for Nb on Sb (+, spin 1/2), 1.05 eV for Ir on Nb (4+), 0.52 eV for Ir on Nb (3+, spin 1/2), 0.52 eV for Ir on Sb (2+), 0.26 eV for Ir on Sb (+, spin 1/2), 1.05 eV for Ga on Nb (2+), 1.57 eV for Ga on Nb (4+), 1.31 eV for Ga on Nb (3+, spin 1/2), 0.78 eV for Ga on Nb (+, spin 1/2), 0.52 eV for Sb on Nb (2+), 0.26 eV for Sb on Nb (+, spin 1/2), 0.34 eV for Sb on Ir (2+), 0.69 eV for the Ga vacancy (3−), 0.51 eV for the Ga vacancy (2−, spin 1/2), 0.51 eV for the Sb vacancy (3−, spin 1), 0.34 eV for the Sb vacancy (2−, spin 1/2), 0.86 eV for the Sb vacancy (4−, spin 1/2), 0.69 eV for interstitial Sb (−), 0.34 eV for Nb on Ir (4−), 0.17 eV for Nb on Ir (3−, spin 1/2), 0.34 eV for Nb on Ga (2−), 0.34 eV for Nb on Sb (2−), 0.17 eV for Nb on Sb (−, spin 1/2), 0.34 eV for Nb on Sb (3−, spin 1/2), 0.34 eV for Ir on Nb (4−), 0.17 eV for Ir on Nb (3−, spin 1/2) and 0.34 eV for Sb on Nb (2−)."]}, "run_times": {"this_property": ["Our DFT code, r²SCAN single point (12 atoms, 36 k-points): 15 s on 4 vCPUs (Intel Xeon).", "Our DFT code, HSE06 single point with band energies (12 atoms, 75 k-points, bands at 4 k-points): 89 s on 16 vCPUs (AMD EPYC).", "Our DFT code, r²SCAN single point with band energies (12 atoms, 75 k-points, bands at 4 k-points): 15 s on 4 vCPUs (Intel Xeon).", "Our DFT code, r²SCAN DFPT permittivity and Born charges with their ground state (12 atoms, 32 k-points): 17 min on 4 vCPUs (Intel Xeon).", "Our DFT code, r²SCAN DFPT Γ-point phonons with their ground state (12 atoms, 32 k-points): 15 min on 16 vCPUs (Intel Xeon).", "pydefect, finite-size charge corrections, 332 runs: 1 to 3 s each on 4 vCPUs, summing to 11 min.", "Its runs, timed or not, include those on the perfect crystal, and any on an element, but not those behind its hull of competing phases."]}}